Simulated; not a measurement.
{"formula": "K2Ca(CO3)2", "space_group": "R-3m", "property": "the elastic constants, and the bulk, shear and Young's moduli, in a hybrid", "method": {"name": "small strains in a hybrid, starting from the crystal as relaxed in r²SCANh", "program": "dft", "run_in": "r²SCANh", "as_run": ["The DFT code strained the relaxed crystal in r²SCANh. Its stresses are corrected for a coarse k-mesh by runs of r²SCAN."], "by_quantity": ["bulk modulus: r²SCANh, Hill's mean"], "in_general": "The crystal is strained slightly along each independent direction, in the hybrid that relaxed it and its own magnetic order. Each cell's atoms are relaxed on a coarse k-mesh, and r²SCAN's change of stress on a fine one corrects for that, except in a magnetic or correlated insulator, or where a strain nearly closes r²SCAN's gap. The moduli are Hill's means at 0 K. The DFT code relaxes the crystal and each strained cell's atoms, and gives the stresses. Our own scripts combine them and fit the constants."}, "notes": ["The DFT code strained the relaxed crystal in r²SCANh. Its stresses are corrected for a coarse k-mesh by runs of r²SCAN."], "caution": "Some of these results are doubtful; see the notes after them.", "structure": {"cell": {"a": 5.369, "c": 18.021}, "sites": [["K", "6c", 0, 0, 0.2085], ["Ca", "3a", 0, 0, 0], ["C", "6c", 0, 0, 0.4124], ["O", "18h", 0.138, 0.862, 0.5872]], "relaxed_in": "r²SCANh", "starting_structure": "a measured one from the Crystallography Open Database"}, "values": {"bulk_modulus_in_GPa": 53, "shear_modulus_in_GPa": 25, "Young's_modulus_in_GPa": 64}, "notes_on_the_results": {"notes": ["Elastic constants in GPa (atoms relaxed under strains of about 1%, x along a and y in the plane of a and b): C₁₁ = 130, C₁₂ = 41.1, C₁₃ = 32.4, C₃₃ = 54.9, C₄₄ = 14.1, C₁₄ = −5.3.", "A polycrystal, by Hill's mean: bulk modulus 53.4 GPa, shear modulus 24.5 GPa, Young's modulus 63.8 GPa, Poisson's ratio 0.30. The crystal is so anisotropic that the mean is only a rough guide, since Reuss's and Voigt's bounds put the shear modulus between 20.6 and 28.5 GPa.", "Held at r²SCANh's lattice and not its own, and with its atoms relaxed, r²SCAN gives a bulk modulus of 54.4 GPa and a shear modulus of 24.0 GPa."]}, "run_times": {"this_calculation": ["r²SCAN relaxation in a fixed cell for the elastic constants (11 atoms, 196 k-points, 4 steps): 8 s on 4 vCPUs (AMD EPYC).", "r²SCAN relaxation in a fixed cell for the elastic constants, 4 runs (11 atoms, 196 k-points, 6 steps): 7 to 10 s each on 16 vCPUs, summing to 31 s.", "r²SCANh relaxation in a fixed cell for the elastic constants, 4 runs (11 atoms, 25 k-points): from 6 s (3 steps) to 10 s (4 steps) on 16 vCPUs, summing to 33 s.", "r²SCAN single point for the elastic constants, 8 runs (11 atoms): from 3 s (25 k-points) to 8 s (196 k-points) on 4 vCPUs (AMD EPYC), summing to 47 s.", "Together these used 21 vCPU-minutes."]}}